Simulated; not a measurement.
{"title": "On chlorinated monoclinic HfO₂(-111), with 9.2 Cl per nm², one Hf atom takes 1 TMEDA", "sort": "ligand addition", "process": "A model of a step in thermal atomic layer etching. Materials and reagents are varied systematically, so this pair needn't be a known or workable etch.", "surface": "chlorinated monoclinic HfO₂(-111), with 9.2 Cl per nm². The reacting atom is one of the top Hf atoms, chosen for its bonds to Cl. As prepared it has 4 O and 3 Cl as neighbours, of which no Cl is terminal. But the starting surface here is a rebuilt form that a search found, 0.76 eV below the prepared one in r²SCAN+rVV10, in which the Hf atom has already come out onto the surface, 3.2 Å from its site, and has 5 Cl and 1 O as neighbours. Some O and Cl have also changed sites.", "notation": "Each energy is that of its equation's right side less the left, so it's negative where energy is released. What isn't in square brackets is a gas. TMEDA is tetramethylethylenediamine.", "series": [{"series": "On chlorides, heavier halides and chlorinated surfaces, a metal atom takes 1 TMEDA", "what_changes": "the surface", "here": "chlorinated monoclinic HfO₂(-111), with 9.2 Cl per nm²"}, {"series": "On surfaces of HfO₂ that end in a halide, a metal atom takes 1 TMEDA", "what_changes": "the face or the site", "here": "chlorinated monoclinic HfO₂(-111), with 9.2 Cl per nm²"}, {"series": "On chlorinated monoclinic HfO₂(-111), with 9.2 Cl per nm², one Hf atom takes 1 of a neutral base", "what_changes": "the ligand", "here": "TMEDA"}], "method": {"slab": "The slab was cut from the bulk crystal, with 3 trilayers, of which the lowest is held. Some of the top layer's O were each exchanged for two Cl, at places that were sought with the learned potential PET-MAD and ranked in r²SCAN+rVV10. Its back has the same ending, which is held too. For this record DFT relaxed all but the 42 held atoms of the slab's 120 (Hf₃₆O₆₀Cl₂₄), in a periodic cell of 11.87 by 12.09 Å at 114° (1.31 nm²) that is 30 Å high.", "dft": "Plane-wave PAW DFT in our DFT code, with a cutoff of 570 eV (around which the plane waves fade out), the Γ point alone, Gaussian smearing of 0.02 eV and a dipole correction. Each gas is one molecule in a box, at the same cutoff. Structures were converged on r²SCAN+rVV10's own forces, to 0.03 eV/Å unless a doubt says otherwise, by our optimiser, in which a learned potential only chooses the next point. Each energy is then a single point with a search for lower electronic states, magnetic ones included. The values in HSE06-D3(BJ), rev-vdW-DF2, RPBE and ωB97M-V are such single points on r²SCAN+rVV10's structures, and not those methods' own minima or saddles. RPBE has no dispersion term, so can put a state that dispersion binds, as it does a large adsorbed molecule, far too high.", "search": "Each changed surface was searched with the potential PET-MAD-S 1.6, learned from r²SCAN without spin, with D3(BJ) added, in 288 to 672 relaxations from random starts, short hot dynamics, ligands placed anew and hops of anions. Only forms in which every ligand is whole and bonded to the reacting atom, and no other metal atom has moved by over 1.6 Å, were counted. Those counts include a deeper search, from new starts and with more moves of anions, for the starting surface, the surface with 1 TMEDA on its Hf atom and the surface without its Hf atom and 4 Cl. The prepared surface stays the start unless DFT puts another form over 0.1 eV lower. The vacancy was also searched without the limit on moves, which gained 0.1 eV at most. More starts were then made from these states' forms and their relatives' (with other ligands, or more or fewer, on this slab or a like one), and most were first relaxed and ranked with a second learned potential. Such a start led DFT to the given form of [the starting surface]. This record's counts and times leave out that ranking, and the starts that weren't kept. Molecules' shapes and spins were searched with the learned potential OrbMol-v2. DFT relaxed the lowest one or few of each, and its own lowest is given. A lower form may exist."}, "known_errors": ["This sort of step hasn't been checked against measurements on surfaces.", "A search with twice the effort and another seed led DFT to a form of one of the changed surfaces over 0.1 eV lower in 11 of 46 repeated cases (by up to 1.33 eV). Those repeats were made without any deeper search. On halides, slabs with 1.5 to 2.1 times the atoms changed 12 cases' energies by 0.076 eV on average (2.1% of their mean size), and by at most 0.22. VASP, on the same structures and where it found the same total moments, changed 26 cases' energies by 0.035 eV on average (1.3% of their mean size), and by at most 0.18. A finer k-mesh changed 24 cases' energies by 0.007 eV on average (0.2% of their mean size), and by at most 0.08.", "With two or more ligands on the atom, one search alone can miss a far lower form. ", "Molecules and crystals passed our check of the changes between like cases, against measured or tabulated enthalpies, which include the vibrations that these energies lack. r²SCAN+rVV10's mean errors, with their shares of the enthalpies' mean size, were 0.17 eV (5%) for 19 sublimations of halides, 0.10 eV (9%) for 13 gaseous dimers and adducts, 0.31 eV (33%) for 9 gas reactions that each exchange two to four F for Cl (half of it from InF₃ alone) and 0.33 eV (35%) for 4 reactions that form gaseous acetylacetonates. In the first two groups its values mostly lie above the enthalpies. On r²SCAN+rVV10's structures the four shares were 4, 8, 50 and 52% in HSE06-D3(BJ); 11, 10, 39 and 46% in rev-vdW-DF2; 43, 42, 41 and 53% in RPBE; 4, 5, 35 and 24% in ωB97M-V.", "Energies are electronic ones, extrapolated to no smearing, with no zero-point, thermal or entropy terms and no spin–orbit coupling. They hold for this slab and coverage, and the slab's size wasn't varied for this case.", "These are differences between minima. No barrier was calculated, nor any decomposition of the ligands, and each gas is the one written molecule, though some would condense or form larger ones."], "doubts": ["Its Cl are crowded, as close as about 3 Å, so taking one off also releases strain."], "values": [{"quantity": "energy to take up the last ligand", "definition": "[the starting surface] + TMEDA → [the surface with 1 TMEDA on its Hf atom]", "eV": {"r²SCAN+rVV10": -1.12, "HSE06-D3(BJ)": -1.05, "rev-vdW-DF2": -1.08, "RPBE": -0.45, "ωB97M-V": -1.18}, "agreement": "The 4 methods with dispersion agree on the sign, and span 0.13 eV, or 12% of r²SCAN+rVV10's value. RPBE, without dispersion, has the same sign as r²SCAN+rVV10."}, {"quantity": "energy for the atom to leave with its ligands", "definition": "[the surface with 1 TMEDA on its Hf atom] → [the surface without its Hf atom and 4 Cl] + HfCl₄(TMEDA)", "eV": {"r²SCAN+rVV10": 1.52, "HSE06-D3(BJ)": 1.79, "rev-vdW-DF2": 1.3, "ωB97M-V": 1.66}}, {"quantity": "energy for the atom to leave as its plain halide", "definition": "[the starting surface] → [the surface without its Hf atom and 4 Cl] + HfCl₄", "eV": {"r²SCAN+rVV10": 2.27, "HSE06-D3(BJ)": 2.53, "rev-vdW-DF2": 1.85, "RPBE": 0.02, "ωB97M-V": 2.51}, "agreement": "The 4 methods with dispersion agree on the sign, and span 0.68 eV, or 30% of r²SCAN+rVV10's value."}, {"quantity": "energy of the whole removal from this site", "definition": "[the starting surface] + TMEDA → [the surface without its Hf atom and 4 Cl] + HfCl₄(TMEDA)", "eV": {"r²SCAN+rVV10": 0.4, "HSE06-D3(BJ)": 0.74, "rev-vdW-DF2": 0.22, "ωB97M-V": 0.48}}], "notes": ["With 1 TMEDA, 1 of the surface's own O has changed site. That state's energy includes this, on which the methods can differ much.", "With 1 TMEDA, the Hf atom has moved 5.8 Å from its place in the rebuilt surface, and is already partly removed.", "Around the vacancy, 1 of the surface's own O has changed site. That state's energy includes this, on which the methods can differ much."], "states": {"about": "All of these are r²SCAN+rVV10's, unless a key names another method. An atom's number is its place in the cell, and a bonded neighbour is any atom within about 1.3 times the sum of the covalent radii. A slab's gap and edges are those of the whole thin slab at its k-points, surface states and underside included, so they aren't the material's own. Where a molecule has no bound empty level, its LUMO is a state of its box. The dipole is the whole cell's, and is positive where its positive end is on top. Numbers differ from state to state. Positions are those of the reacting atom, its ligands and their bonded neighbours, or of the atoms around a vacancy, with the vacuum along +z.", "each": [{"state": "the starting surface", "formula": "Hf₃₆O₆₀Cl₂₄", "other_starts_relaxed_by_dft_lie_higher_by_eV": [0.72, 0.72, 0.75, 0.76], "bonded_neighbours_Å": {"Hf107": "O104 2.06, Cl109 2.29, Cl110 2.34, Cl120 2.50, Cl114 2.52, Cl116 2.86"}, "bonds_that_tie_it_to_the_surface_Å": {"Hf107": [2.06, 2.5, 2.52, 2.86]}, "bader_charges_e": {"Hf107": 2.5}, "gap_eV": {"r²SCAN+rVV10": 3.55, "HSE06-D3(BJ)": 4.51}, "band_edges_from_the_vacuum_eV": {"r²SCAN+rVV10": {"highest_filled": -7.9, "lowest_empty": -4.36}, "HSE06-D3(BJ)": {"highest_filled": -8.5, "lowest_empty": -4.0}}, "dipole_e_Å": -0.1, "positions_Å": "O104 6.71 9.08 15.71; Hf107 6.29 8.54 17.65; Cl109 7.94 8.76 19.23; Cl110 4.61 7.65 19.00; Cl114 7.03 6.25 16.92; Cl116 3.93 8.69 16.04; Cl120 5.54 10.93 17.63"}, {"state": "the surface with 1 TMEDA on its Hf atom", "formula": "Hf₃₆C₆H₁₆N₂O₆₀Cl₂₄", "other_starts_relaxed_by_dft_lie_higher_by_eV": [0.21, 0.47, 2.54, 2.54, 2.61, 2.65], "bonded_neighbours_Å": {"Hf107": "Cl114 2.35, Cl113 2.36, Cl111 2.38, Cl116 2.50, N126 2.42, N121 2.44"}, "bonds_that_tie_it_to_the_surface_Å": {"Hf107": [2.5]}, "ligands'_bonds_to_metal_atoms_Å": ["TMEDA: N121–Hf107 2.44, N126–Hf107 2.42"], "rise_from_its_starting_place_Å": 2.28, "bader_charges_e": {"Hf107": 2.48, "N121": -1.1, "N126": -1.1, "sum over the ligands": 0.18}, "gap_eV": {"r²SCAN+rVV10": 3.63, "HSE06-D3(BJ)": 4.61}, "band_edges_from_the_vacuum_eV": {"r²SCAN+rVV10": {"highest_filled": -6.31, "lowest_empty": -2.69}, "HSE06-D3(BJ)": {"highest_filled": -6.92, "lowest_empty": -2.31}}, "dipole_e_Å": 1.11, "positions_Å": "Hf107 -0.48 7.11 19.93; Cl111 0.09 6.75 22.21; Cl113 1.50 6.19 19.02; Cl114 -0.18 9.43 20.06; Cl116 -1.34 7.29 17.59; N121 -2.82 7.46 20.51; C122 -2.92 7.92 21.92; C123 -3.52 8.47 19.68; C124 -3.54 6.17 20.36; C125 -2.71 5.00 20.83; N126 -1.45 4.90 20.04; C127 -1.77 4.35 18.70; C128 -0.56 3.91 20.69; H129 -2.33 8.82 22.04; H130 -3.97 8.14 22.15; H131 -2.55 7.17 22.60; H132 -3.00 9.42 19.76; H133 -4.55 8.58 20.03; H134 -3.53 8.16 18.64; H135 -3.80 6.05 19.30; H136 -4.49 6.21 20.91; H137 -3.28 4.07 20.74; H138 -2.42 5.12 21.88; H139 -0.85 4.37 18.10; H140 -2.11 3.31 18.80; H141 -2.53 4.93 18.19; H142 -1.07 2.94 20.74; H143 0.35 3.80 20.11; H144 -0.31 4.24 21.70"}, {"state": "TMEDA", "formula": "C₆H₁₆N₂", "bader_charges_e": {"N6": -1.03}}, {"state": "the surface without its Hf atom and 4 Cl", "formula": "Hf₃₅O₆₀Cl₂₀", "other_starts_relaxed_by_dft_lie_higher_by_eV": [0.0, 0.34, 0.34, 0.5], "bonded_neighbours_Å": {"Cl115": "Hf94 2.48, Hf101 2.60", "O104": "Hf88 1.93, Hf101 1.98", "Hf101": "O104 1.98, O98 1.98, O77 2.00, O93 2.15, O87 2.29, Cl115 2.60", "Hf94": "O99 2.06, O85 2.11, O82 2.12, O93 2.16, O73 2.22, Cl115 2.48, Cl111 2.68", "Cl108": "Hf59 2.53, Hf89 2.55", "Cl109": "Hf95 2.54, Hf100 2.62", "Hf89": "O105 2.04, O80 2.05, O85 2.20, O83 2.25, O71 2.34, Cl114 2.38, Cl108 2.55", "Hf88": "O104 1.93, O84 2.08, O92 2.14, O79 2.20, O72 2.24, O87 2.26, Cl113 2.69"}, "gap_eV": {"r²SCAN+rVV10": 3.48, "HSE06-D3(BJ)": 4.45}, "dipole_e_Å": 0.34, "positions_Å": "Hf88 2.24 9.04 14.48; Hf89 7.80 5.41 14.71; Hf94 8.46 9.37 14.71; Hf101 5.12 10.62 14.81; O104 3.85 9.27 15.52; Cl108 5.81 6.82 13.96; Cl109 3.71 5.14 16.27; Cl115 6.57 9.03 16.29"}, {"state": "HfCl₄(TMEDA)", "formula": "HfC₆H₁₆N₂Cl₄", "bonded_neighbours_Å": {"Hf1": "Cl5 2.35, Cl4 2.35, Cl2 2.41, Cl3 2.41, N6 2.47, N11 2.47"}, "bader_charges_e": {"Hf1": 2.48, "Cl2": -0.67, "Cl3": -0.67, "Cl4": -0.65, "Cl5": -0.65, "N6": -1.09, "N11": -1.08}, "homo_lumo_gap_eV": {"r²SCAN+rVV10": 5.12, "HSE06-D3(BJ)": 6.08}, "positions_Å": "Hf1 10.30 9.19 9.23; Cl2 10.53 10.34 7.12; Cl3 9.54 8.13 11.26; Cl4 11.75 10.64 10.39; Cl5 11.59 7.35 8.52; N6 8.30 8.12 8.26; C7 8.30 8.13 6.77; C8 8.15 6.71 8.66; C9 7.13 8.88 8.77; C10 7.36 10.38 8.69; N11 8.47 10.81 9.58; C12 8.00 10.87 10.98; C13 8.85 12.20 9.21; H14 9.20 7.64 6.41; H15 7.42 7.59 6.41; H16 8.29 9.15 6.39; H17 9.00 6.14 8.27; H18 7.22 6.30 8.25; H19 8.14 6.63 9.74; H20 6.97 8.57 9.80; H21 6.24 8.61 8.19; H22 6.44 10.91 8.97; H23 7.62 10.67 7.68; H24 8.84 11.11 11.63; H25 7.23 11.65 11.07; H26 7.59 9.92 11.30; H27 7.98 12.86 9.33; H28 9.65 12.53 9.87; H29 9.20 12.22 8.18"}, {"state": "HfCl₄", "formula": "HfCl₄", "bonded_neighbours_Å": {"Hf1": "Cl5 2.30, Cl4 2.30, Cl2 2.30, Cl3 2.30"}, "bader_charges_e": {"Hf1": 2.39, "Cl5": -0.6}}]}, "run_times": ["r²SCAN+rVV10 relaxation in our DFT code, with the learned potential PET-MAD choosing the steps, 24 runs (115 to 144 atoms): 49 to 142 s each on 16 vCPUs (AMD EPYC, AMD EPYC 9755, Intel Xeon).", "r²SCAN+rVV10 single point in our DFT code, with a search for lower electronic states, 24 runs (115 to 144 atoms): 109 to 306 s each on 16 vCPUs (AMD EPYC, AMD EPYC 9755).", "search for low forms with the learned potential PET-MAD and D3(BJ), 3 runs (115 to 144 atoms): 2,435 to 3,328 s each on 16 vCPUs (AMD EPYC, Intel Xeon).", "search for low forms with the learned potential PET-MAD and D3(BJ), 4 runs (115 to 144 atoms): 1,703 to 2,380 s each on 32 vCPUs (AMD EPYC, Intel Xeon).", "rev-vdW-DF2 single point in our DFT code, with a search for lower electronic states, 4 runs (115 to 144 atoms): 59 to 175 s each on 16 vCPUs (AMD EPYC, AMD EPYC 9755).", "RPBE single point in our DFT code, with a search for lower electronic states, 4 runs (115 to 144 atoms): 42 to 152 s each on 16 vCPUs (AMD EPYC, AMD EPYC 9755).", "HSE06-D3(BJ) single point in our DFT code, with a search for lower electronic states (120 atoms): 22 s on one H100.", "ωB97M-V single point in our DFT code, with a search for lower electronic states (120 atoms): 77 s on one H100.", "HSE06-D3(BJ) single point in our DFT code, with a search for lower electronic states, 2 runs (115 to 144 atoms): 547 to 761 s each on 16 vCPUs (AMD EPYC).", "a run of our DFT code that needed more memory (144 atoms): 845 s on 16 vCPUs (AMD EPYC).", "ωB97M-V single point in our DFT code, with a search for lower electronic states (144 atoms): 3,795 s on 32 vCPUs (Intel Xeon).", "search for a molecule's low forms with the learned potential OrbMol-v2, 3 runs (5 to 29 atoms): 9 to 79 s each on 8 vCPUs (AMD EPYC, Intel Xeon).", "r²SCAN+rVV10 relaxation of a molecule in our DFT code, with the learned potential OrbMol-v2 choosing the steps, 3 runs (5 to 29 atoms): 17 to 40 s each on 16 vCPUs (AMD EPYC).", "r²SCAN+rVV10 single point of a molecule in our DFT code, with a search for lower electronic states, 2 runs (5 to 24 atoms): 41 to 62 s each on 8 vCPUs (AMD EPYC).", "rev-vdW-DF2 single point of a molecule in our DFT code, with a search for lower electronic states, 2 runs (5 to 24 atoms): 23 to 32 s each on 8 vCPUs (AMD EPYC).", "RPBE single point of a molecule in our DFT code, with a search for lower electronic states, 2 runs (5 to 24 atoms): 12 to 18 s each on 8 vCPUs (AMD EPYC).", "HSE06-D3(BJ) single point of a molecule in our DFT code, with a search for lower electronic states, 2 runs (24 to 29 atoms): 11 to 14 s each on one H200.", "ωB97M-V single point of a molecule in our DFT code, with a search for lower electronic states, 2 runs (5 to 24 atoms): 16 to 26 s each on one H200.", "HSE06-D3(BJ) single point in our DFT code, with a search for lower electronic states (115 atoms): 23 s on one H200.", "ωB97M-V single point in our DFT code, with a search for lower electronic states (115 atoms): 60 s on one H200.", "r²SCAN+rVV10 single point of a molecule in our DFT code, with a search for lower electronic states (29 atoms): 64 s on 16 vCPUs (AMD EPYC).", "rev-vdW-DF2 single point of a molecule in our DFT code, with a search for lower electronic states (29 atoms): 47 s on 16 vCPUs (AMD EPYC).", "RPBE single point of a molecule in our DFT code, with a search for lower electronic states (29 atoms): 29 s on 16 vCPUs (AMD EPYC).", "ωB97M-V single point of a molecule in our DFT code, with a search for lower electronic states (29 atoms): 46 s on one H100.", "HSE06-D3(BJ) single point of a molecule in our DFT code, with a search for lower electronic states (5 atoms): 12 s on one H100.", "ωB97M-V single point in our DFT code, with a search for lower electronic states (115 atoms): 2,744 s on 16 vCPUs (AMD EPYC)."]}